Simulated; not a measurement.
{"formula": "MnCr2TaO8", "space_group": "Cmmm", "property": "orbital make-up of the electronic states", "method": {"name": "r²SCAN+U (U = 1.7 eV on Mn and 1 eV on Cr), with Löwdin's projections of the states", "program": "our DFT code", "known_error": "In our tests on eleven compounds of Cr to Ni, VASP's U, which acts on other orbitals than our DFT code's, gave the d states 1 to 9 points more of the valence edge, in one made the lowest empty state another band's, and moved the d states' centre up by up to 0.4 eV and the anion's p down by up to 0.6 in the five where those were compared, while another choice of orbitals often changes a share by 10 to 60% of itself."}, "notes": ["Our DFT code projects the states on free atoms' orbitals, made orthogonal by Löwdin's method, and our own script averages over energy, so counts and shares are approximate.", "A shell's centre is the mean energy of the middle 80% of its filled states, over all its element's atoms, and its marks are the means around their 10% and 90% points. Its count includes its share of the bonds, so a formally empty shell has one too.", "What a shell has below the lowest energy that is counted, as in the 2s bands of N, O and F, is left out, so its count can be short.", "Energies are from the valence-band top, and states are counted down to −12 eV. A shell may have gaps between its marks, so its centre is a mean and needn't be a level. Weight in a distant band can pull a mark far out, and the centre too.", "The U lowers the filled states of the shell that it acts on and raises the empty ones, so these figures depend on its size.", "The shares of the highest filled and the lowest empty state are means over any states that are degenerate with them. Those within 0.3 eV can differ, since a flatter band nearby can outweigh that state.", "The rest of the states lies in shells that aren't named, such as most elements' outer s, or in no orbital, as between the atoms. Most metals' empty p shells aren't projected on, so their neighbours' counts and shares take in part of that weight.", "These states are calculated without spin–orbit coupling, which would split Ta 5d.", "The remaining notes are on the crystal's structure and ground state.", "In our tests on oxides, the gap in r²SCAN with a U missed measured ones by 0.5 eV on average, and was about as often too wide as too narrow.", "r²SCAN+U can choose the wrong magnetic order, or give one to a crystal that really has none."], "caution": "The crystal's structure or ground state is in some doubt; see the notes after the results.", "structure": {"cell": {"a": 6.382, "b": 6.441, "c": 5.921}, "sites": [["Mn", "2a", 0, 0, 0], ["Cr", "4l", 0, 0.5, 0.2427], ["Ta", "2d", 0, 0, 0.5], ["O", "4g", 0.3017, 0, 0], ["O", "4h", 0.3087, 0, 0.5], ["O", "8n", 0, 0.1955, 0.2431]], "relaxed_in": "r²SCAN+U (U = 1.7 eV on Mn and 1 eV on Cr)", "starting_structure": "a calculated one from the Alexandria database"}, "values": {"filled_shells": {"Mn 3d": {"electrons_per_atom": 4.8, "centre_eV": -4.77, "lower_mark_eV": -6.6, "upper_mark_eV": -2.0}, "Cr 3d": {"electrons_per_atom": 4.0, "centre_eV": -2.82, "lower_mark_eV": -5.9, "upper_mark_eV": -0.4}, "Ta 5d": {"electrons_per_atom": 2.3, "centre_eV": -4.97, "lower_mark_eV": -6.6, "upper_mark_eV": -2.3}, "O 2p": {"electrons_per_atom": 4.9, "centre_eV": -3.68, "lower_mark_eV": -6.1, "upper_mark_eV": -1.4}}, "shares_within_0.3_eV_of_the_valence_band_top_percent": {"O 2p": 48, "Cr 3d": 43, "Mn 3d": 3, "Ta 5d": 2, "the rest": 3}, "shares_within_0.3_eV_of_the_conduction_band_bottom_percent": {"O 2p": 48, "Cr 3d": 46, "Ta 5d": 1, "Mn 3d": 1, "the rest": 4}, "shares_of_the_highest_filled_state_percent": {"O 2p": 52, "Cr 3d": 38, "Mn 3d": 5, "Ta 5d": 2, "the rest": 3}, "shares_of_the_lowest_empty_state_percent": {"O 2p": 48, "Cr 3d": 45, "Mn 3d": 2, "the rest": 4}}, "ground_state": {"method": "r²SCAN+U", "program": "our DFT code", "energy_above_hull_meV_per_atom": 32, "magnetic_order": "antiferromagnetic", "kind_of_order_is_decided_in_this_method": false}, "notes_on_the_results": {"notes": ["The remaining notes are on the crystal's structure and ground state.", "The magnetic order is undecided, since the lowest states are too close to rank with confidence.", "The gap depends on the order: in r²SCAN+U and on the same k-points, another state, with a net moment of 2.0 μB per formula unit, has no gap.", "In its magnetic order, a distortion strains the crystal by up to 0.2% and shifts atoms by up to 0.04 Å, which is averaged out in the structure that is given.", "The electrons with a U may settle in several states, and this is the lowest that a search found in this cell."]}, "run_times": {"this_property": ["Our DFT code, r²SCAN+U single point with density of states (24 atoms, 140 k-points, 720-point k-mesh for the density of states, spin-polarised): 3.6 min on 16 vCPUs (AMD EPYC)."]}}